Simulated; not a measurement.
{"material": "amorphous Hf₀.₉In₀.₁O₁.₉₅ on GaN", "family": "amorphous insulators on GaN and silicon carbide", "design": {"channel": "GaN", "host": "Hf", "guest": "In", "share": 0.1, "nitrogen": 0}, "what": "band alignment of amorphous Hf₀.₉In₀.₁O₁.₉₅ on GaN(0001)", "method": "The line-up is the mean of 10 stacks in r²SCAN, and the insulator's edges are the median of 6 vibrating cells in dielectric-dependent PBE0. All were quenched with the learned potential PET-MAD. The channel's edges are HSE06's, with spin–orbit coupling. The code is our DFT code, but for the channel's lattice and spin–orbit shift and the permittivity, which are VASP's. The interfaces are abrupt, with no interlayer. A stack has a gap if r²SCAN gives it over 0.3 eV at its one k-point. The others are averaged in, and the barriers are unsound if they are the majority. The optical permittivity is from r²SCAN in VASP.", "check_against_measurements": {"summary": "Barriers for holes were compared with 18 photoemission values from three groups, mostly of simple oxides on GaN. A change of insulator within one group's values was 0.63 eV off, against 1.03 eV for predicting no change, but among the metal oxides alone it was hardly better than predicting no change. Barriers for electrons failed the same check (1.6 eV off, no better than no change), and oxynitrides, the interface's own dipole and the other properties are unchecked.", "properties": {"barrier for holes": {"bar": "missed, with an error in a change of 0.63 eV, where 0.5 was allowed and predicting no change gives 1.03", "least_change_taken_as_resolved": "0.65 eV"}}, "failed": {"barrier for electrons": "an error in a change of 1.63 eV, against a bar of 0.50 and 1.60 for predicting no change"}}, "known_limit": "Against 12 measured cases on GaN and SiC, ten of this method's conduction edges were within about 0.8 eV, as often high as low. MgO's was about 3 eV too low, and that of an oxide of Al and Ti 1.5 eV too high. So a change in the barrier for electrons between insulators was no better than predicting none.", "caveats": ["By our own rule, a cell is partly crystallised if its cations' strongest Bragg peak is over half a perfect crystal's. Glassy ones have 0.15 to 0.4 of it, and some lie between.", "The hybrid's gaps of these glasses can miss those of real films by about 2 eV either way. Silica's is 9.9 eV against a measured 8.9 (Afanas'ev and Stesmans, 2000), and MgO's barriers on GaN are 2.3 eV for holes and 0.1 for electrons, against a measured 1.2 and 2.8 (Supardan and colleagues, 2019)."], "against_photoemission": "This very pair wasn't compared. In the check's HfO₂ on GaN, the barrier for holes is 0.31 eV above the median of 2 series of measurements (whose values span 1.3 eV). This design may miss by another amount.", "percent_of_stacks_with_a_gap": 100.0, "channel_gap_ev": 3.154, "values": {"electron_barrier_ev": 1.354, "hole_barrier_ev": 1.193, "insulator_gap_ev": 5.701, "density_g_cm3": 8.815, "optical_permittivity": 4.135}, "standard_errors_of_sampling": {"electron_barrier_ev": 0.088, "hole_barrier_ev": 0.075, "insulator_gap_ev": 0.06, "density_g_cm3": 0.06, "optical_permittivity": 0.034}, "partly_crystallised_but_counted_with_the_rest": {"stacks": "3 of 10", "cells_of_the_glass": "0 of 6"}, "definitions": "The barrier for holes is the channel's valence edge less the insulator's, and that for electrons is the insulator's conduction edge less the channel's. By our own rule, the glass's valence edge passes over one filled level for every 20 anions, which in oxides usually puts it 0.2 to 0.7 eV under the highest, and with nitrogen can put it further. Its conduction edge passes over up to as many empty levels that are spread over fewer than ten atoms.", "run_times": ["r²SCAN and HSE06 on the channel's crystal in our DFT code (4 atoms): 11 s on 16 vCPUs (Intel Xeon).", "melt, quench and vibrations of the glass with PET-MAD, 6 runs (106 atoms): 1,585 to 1,782 s each on 4 vCPUs (AMD EPYC, Intel Xeon).", "r²SCAN relaxation of the glass in our DFT code, 6 runs (106 atoms): 212 to 595 s each on 16 vCPUs (AMD EPYC).", "levels of the glass in our DFT code, once with HSE06 and twice with dielectric-dependent PBE0, 6 runs (106 atoms): 540 to 1,050 s each on 16 vCPUs (AMD EPYC).", "melt and quench of the insulator on the channel with PET-MAD, 10 runs (283 atoms): 709 to 3,453 s each on 16 vCPUs (AMD EPYC, Intel Xeon).", "r²SCAN relaxation of the stack in our DFT code, 10 runs (373 atoms): 553 to 808 s each on 16 vCPUs (AMD EPYC, Intel Xeon)."]}